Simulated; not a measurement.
{"formula": "Ni2ZrSn", "space_group": "Fm-3m", "property": "surface energy and work function", "of": {"face": "(1 1 0)", "termination": "Ni2ZrSn, with Ni2ZrSn at 2.21 Å beneath it as cut"}, "method": {"name": "r²SCAN on a slab", "program": "dft", "known_error": "In our r²SCAN tests, work functions were 0.2 eV too low on average and up to 0.7 (37 faces of 16 crystals), and five elements' mean surface energies within 21% of measurement; compounds' are untested."}, "notes": ["The slab has no spin, so any moment that Ni would take up at the face is left out.", "The surface stress is rough: in our test on one face of a metal, it went from 0.8 to 1.9 N/m with the mesh and the thickness.", "The cut breaks 14.4 Ni–Ni (3.13 Å), 14.4 Ni–Sn (2.71 Å), 14.4 Ni–Zr (2.71 Å) and 14.4 Zr–Sn (3.13 Å) bonds per nm², for the two new faces together.", "The slab is bare and stoichiometric. A learned potential (PET-OMat) chose its cut and starting positions, from which r²SCAN relaxed it. A reconstruction may have been missed, and no other thickness was tried.", "The values leave out spin–orbit coupling.", "The remaining notes are on the crystal's structure and ground state.", "A real form can lie above another if it is made at high pressure or temperature. DFT can also misrank two forms, as r²SCAN puts rutile above anatase, and hcp Co above bcc."], "structure": {"cell": {"a": 6.264}, "sites": [["Ni", "8c", 0.25, 0.25, 0.25], ["Zr", "4a", 0, 0, 0], ["Sn", "4b", 0.5, 0.5, 0.5]], "relaxed_in": "r²SCAN", "starting_structure": "a measured one from the Crystallography Open Database", "slab": {"atoms": 28, "thickness_A": 15.5, "surface_cell": {"a": 4.43, "b": 6.26, "gamma": 90.0}}}, "values": {"surface_energy_J_per_m2": 1.56, "work_function_eV": 4.04, "tensile_surface_stress_averaged_over_directions_N_per_m": 2.8, "outer_atoms_move_out_from_slab_middle_A": {"Ni": -0.19, "Zr": 0.06, "Sn": 0.11}}, "ground_state": {"method": "r²SCAN", "program": "dft", "energy_above_hull_meV_per_atom": 76, "magnetic_order": "none"}, "notes_on_the_results": {"notes": ["The remaining notes are on the crystal's structure and ground state.", "Another structure of this formula, one from Alexandria in space group P6_3/mmc, lies 31 meV per atom below the crystal."]}, "run_times": {"this_property": ["The learned potential PET-OMat, first guess at the structure, which DFT may not use (4 atoms): 10 s on 4 vCPUs (AMD EPYC).", "The learned potential PET-OMat, screening and relaxations of candidate slabs, 3 runs (at most 112 atoms): from 24 s (1 face) to 1.9 min (8 faces) on 16 vCPUs (AMD EPYC), summing to 2.8 min.", "r²SCAN relaxation in a fixed cell, 5 runs (cell with vacuum): from 23 s (16 atoms, 81 k-points, 5 steps) to 53 s (40 atoms, 45 k-points, 5 steps) on 16 vCPUs (AMD EPYC), summing to 2.9 min.", "r²SCAN single point, 7 runs: from 13 s (16 atoms, 169 k-points, cell with vacuum) to 59 s (40 atoms, 91 k-points, cell with vacuum) on 16 vCPUs (AMD EPYC), summing to 4.1 min.", "r²SCAN single point, 3 runs (4 atoms): from 25 s (3,042 k-points) to 57 s (3,510 k-points) on 4 vCPUs (AMD EPYC), summing to 1.9 min.", "Together these used 2.7 vCPU-hours.", "These runs were for 5 cuts of its faces together."]}}